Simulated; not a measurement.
{"formula": "SrAuZnSn2", "space_group": "I-4m2", "property": "plasma frequency and Fermi velocity", "method": {"name": "r²SCAN", "program": "The DFT code and BoltzTraP2 26.3.1", "known_error": "In our tests on 28 metals, its plasma frequencies missed the measured ones by 13% in the median and were mostly too high, most of all in the magnets Fe and FeSn, at 1.7 and 2.6 times the measured."}, "notes": ["BoltzTraP2 interpolated the bands from 153 irreducible k-points. The sums over the Fermi surface are at 300 K, without spin–orbit coupling. The plasma frequency is Drude's, unscreened. All electrons are taken to have one mean free path λ, which isn't calculated. Correlations that make electrons heavier are left out.", "The remaining notes are on the crystal's structure and ground state.", "r²SCAN puts grey tin, the reference for Sn, about 0.1 eV per atom too far below white tin, the metal (against the real difference in Mehl et al., arXiv:2010.07168). So a metal's formation energy can be about 0.1 eV too high for each Sn atom, as our fit to measured intermetallics also finds, with a wide scatter. That changes its energy above the hull only where elemental Sn is a competing phase."], "structure": {"cell": {"a": 4.637, "c": 11.598}, "sites": [["Sr", "2a", 0, 0, 0], ["Au", "2c", 0, 0.5, 0.25], ["Zn", "2d", 0, 0.5, 0.75], ["Sn", "4e", 0, 0, 0.3771]], "relaxed_in": "r²SCAN", "starting_structure": "a calculated one from the Alexandria database"}, "values": {"plasma_frequency_eV": 4.74, "rms_fermi_velocity_1e5_m_per_s": 9.41, "resistivity_times_mean_free_path_1e-16_ohm_m2": 21.6, "lowest_plasma_frequency_eV": 3.99, "highest_plasma_frequency_eV": 5.07, "resistivity_times_mean_free_path_along_best_axis_1e-16_ohm_m2": 19.5, "resistivity_times_mean_free_path_along_worst_axis_1e-16_ohm_m2": 27.4}, "ground_state": {"method": "r²SCAN", "program": "dft", "energy_above_hull_meV_per_atom": 42, "magnetic_order": "none"}, "notes_on_the_results": {"notes": ["The plasma frequency is 5.07 eV in the ab plane and 3.99 along c, with a root mean square of 4.74. On their own k-mesh, these sums have 0.24 states per eV and atom at the Fermi level.", "The resistivity times λ is 19.5 × 10⁻¹⁶ Ω m² in the ab plane and 27.4 along c, with a harmonic mean of 21.6."]}, "run_times": {"this_property": ["r²SCAN single point with band energies, 3 runs (5 atoms, 400 k-points): from 12 s (bands at 65 k-points) to 49 s (bands at 320 k-points) on 4 vCPUs (AMD EPYC), summing to 81 s.", "BoltzTraP2, band interpolation and Boltzmann transport, 2 runs (5 atoms): 6 s (3 bands, 65 irreducible k-points) and 6 s (4 bands, 153 irreducible k-points) on 4 vCPUs (AMD EPYC).", "Together these used 6.2 vCPU-minutes."]}}